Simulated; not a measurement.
{"property": "adsorption energy beyond DFT", "adsorbate": "MeOH", "adsorbate_name": "methanol", "adsorbate_formula": "CH4O", "surface": "α-quartz SiO₂(0001) with 9.7 geminal silanols per nm²", "series": ["Adsorption of water and the alcohols, ROH, on α-quartz SiO₂(0001) with 9.7 geminal silanols per nm², changing the group R", "Adsorption of MeOH on hydroxylated SiO₂, changing its form and face", "Adsorption of MeOH on α-quartz SiO₂(0001), changing how the surface is ended"], "definition": "The energy of the slab with one adsorbate, less those of the relaxed clean slab and the free adsorbate, so that a negative one means binding. It has no zero-point, thermal or spin–orbit term.", "slab": "The slab was cut from the bulk crystal, with five planes of Si. Its lowest layers are held at the bulk's places, and their cut bonds are capped with OH. Its top was annealed with the learned potential PET-MAD-S 1.6, and r²SCAN+rVV10 then chose among several forms. Its cell has 35 Si, 84 O and 28 H, and one adsorbate on one side, which is 0.70 per nm².", "structures": "A value beyond DFT is from single points on r²SCAN+rVV10's lattice and structures, and not at its own minimum. The structure with the adsorbate is the lowest found in which it stays whole, from poses that learned potentials proposed. No atom of it is within bonding distance of the surface. It donates 1 hydrogen bond and accepts 1 hydrogen bond.", "methods": {"RPA": "Exact exchange and the RPA's correlation on PBEsol's orbitals, with PAW, cutoffs of 570 eV for the orbitals and 200 eV for the response, and the DFT code's own corrections for that cutoff and for the mesh. It takes the whole slab, without spin, in a cell 24 Å high, with the Γ point, and the free adsorbate in a box. rSE adds renormalised single excitations.", "CCSD(T)-corrected": "The slab's value in RPA+rSE, plus CCSD(T)'s less RPA+rSE's on the slab's atoms that lie round the adsorbate, which are cut alike from the clean slab. With H on their 12 cut bonds they make a cluster of 4 separate pieces, H8O6Si3, H6O3Si2, H4OSi and H2O. CCSD(T) is MP2, extrapolated from triple- and quadruple-zeta sets with half of the counterpoise correction, plus its difference from MP2 in the smaller set, with frozen cores, frozen natural orbitals and a tolerance of 1 meV. The sets are correlation-consistent, with diffuse functions on O. The cluster's RPA is extrapolated like its MP2, and its functionals take the larger set.", "the functionals": "Plane-wave PAW DFT, with a dipole correction and Gaussian smearing of 0.01 eV, extrapolated to none. r²SCAN+rVV10 relaxed the slabs at a cutoff of 570 eV with the Γ point. rev-vdW-DF2, RPBE-D3, HSE06-D3 and ωB97M-V are self-consistent single points on those structures, at 510 eV (570 for ωB97M-V). D3 is the dftd3 library's, with zero damping for RPBE and Becke–Johnson damping for HSE06. The free adsorbate is in a box, at Γ. The DFT code's cutoffs are the middle of a smooth edge, and its single points have its search for lower electronic states. The slab's runs have no spin, and that with the adsorbate was tested for a magnetic state."}, "known_errors": {"beyond DFT": "Against 14 measured energies of small molecules on hydroxylated silica, CCSD(T)-corrected erred by 0.43 eV (79%) on average, nearly all by binding too strongly, which missed our marks; r²SCAN+rVV10 erred by 0.51 eV (95%) in the same cases. All but one set a powder against the best site of one patch of glass, which is a hollow or a strained Si. In tests of convergence alone, a finer mesh or a higher response cutoff moved the RPA by 0.01 eV (1%) on average. A larger cluster moved the corrected value by 0.01 eV (1%). It also keeps the difference between RPA+rSE in plane waves and in Gaussians, which was 0.02 eV (2%) on average and 0.09 eV at most.", "the functionals": "Against 14 measured energies of small molecules on hydroxylated silica, r²SCAN+rVV10 failed our check. It missed them by 0.51 eV on average (95% of their mean), mostly binding too strongly, and changes between like cases by 0.30 eV (326%). The other methods' errors in the energies were 83% in rev-vdW-DF2, 78% in RPBE-D3, 101% in HSE06-D3 and 93% in ωB97M-V. All but one of those cases set a powder against the best site of a small patch of glass, which has deep hollows and strained Si. They leave out additions across a Si–O bond, by a rule made after the first results. On quartz, the one crystal, r²SCAN+rVV10's error was 5%. In 76 adsorptions of molecules on silicon and, less often, its oxide and nitride, mostly weak ones, the mean differences from our values corrected to CCSD(T) were 8% (0.05 eV) for r²SCAN+rVV10, 10% for rev-vdW-DF2, 12% for ωB97M-V, 15% for RPBE-D3 and 17% for HSE06-D3. In 70 random cases, two searches that were at least as thorough as this one differed by over 0.05 eV in five (by up to 1.2 eV, or about 50%), and in a sixth only one of them found a minimum with the molecule whole. So a lower structure is missed in a few per cent or more. In 25 cases, 1.3 to 2 times the area moved the energy by 0.02 eV on average (1%), and 0.19 at most. In 27 cases on nine crystalline faces, a slab half as thick again moved it by 0.01 eV on average (1%) and 0.08 at most, but on rutile TiO₂(110) the thickness moved it by up to 0.3 eV (12%)."}, "adsorption_energy_eV": {"CCSD(T)-corrected": -0.55, "RPA+rSE": -0.59, "RPA": -0.46, "r²SCAN+rVV10": -0.65, "rev-vdW-DF2": -0.61, "RPBE-D3": -0.5, "HSE06-D3": -0.63, "ωB97M-V": -0.55}, "agreement": "All the methods agree on the sign.", "by_how_much_each_binds_more_than_that_CCSD(T)_value_percent": {"RPA+rSE": 7, "RPA": -16, "r²SCAN+rVV10": 18, "rev-vdW-DF2": 11, "RPBE-D3": -9, "HSE06-D3": 15, "ωB97M-V": 0}, "parts_of_RPA+rSE_eV": {"without_correlation": 0.2, "RPA_correlation": -0.66, "single_excitations": -0.13}, "the_cluster": {"adsorption_energy_on_it_alone_eV": {"r²SCAN+rVV10": -0.31, "ωB97M-V": -0.23, "Hartree–Fock": 0.24, "MP2": -0.24, "RPA": -0.15, "RPA+rSE": -0.26, "CCSD(T)": -0.22}, "the_slab's_CCSD(T)_value_with_r²SCAN+rVV10_in_place_of_RPA+rSE_eV": -0.56, "whole_counterpoise_correction_of_extrapolated_MP2_eV": 0.014, "largest_T1_diagnostic": 0.012, "structure": {"about": "In Å, with z along the outward normal. The cluster's last 12 H are its caps.", "adsorbate": ["C 0.00 0.00 0.00", "O -0.22 1.37 -0.34", "H -0.88 -0.42 0.49", "H 0.23 -0.60 -0.89", "H 0.85 -0.04 0.68", "H -1.00 1.43 -0.92"], "cluster": ["Si 0.14 -0.13 -4.85", "Si -0.80 4.56 -4.87", "O 1.18 0.97 -4.28", "O -1.27 3.70 -3.58", "O -0.35 -0.98 -3.56", "Si -2.59 2.90 -3.11", "Si 3.04 -3.48 -3.11", "Si 2.21 1.30 -3.06", "Si -1.59 -1.91 -3.12", "O -3.47 3.90 -2.15", "O 2.10 -2.59 -2.11", "O 1.51 2.29 -1.99", "O -2.57 -1.05 -2.13", "H -4.42 3.69 -2.10", "H 1.15 -2.78 -2.14", "H 0.86 1.93 -1.30", "H -3.52 -1.29 -2.15", "O 2.90 0.01 -2.38", "O 2.00 4.85 -2.35", "O -0.84 -3.15 -2.39", "O -2.10 1.59 -2.30", "H 2.49 -0.86 -2.24", "H 1.68 3.94 -2.16", "H -1.24 -4.03 -2.22", "H -2.48 0.69 -2.35", "H 0.81 -0.98 -5.87", "H -1.05 0.48 -5.49", "H -0.15 3.73 -5.91", "H -1.98 5.21 -5.48", "H 0.19 5.55 -4.38", "H -3.39 2.60 -4.33", "H 2.21 -3.82 -4.30", "H 4.19 -2.65 -3.56", "H 3.73 -4.62 -2.44", "H 3.36 2.06 -3.62", "H -2.38 -2.25 -4.33", "H 1.53 5.57 -2.78"]}}, "run_times": ["r²SCAN+rVV10 and ωB97M-V on capped clusters or the free adsorbate, in a quadruple-zeta basis, in the DFT code (43 atoms): 12 s on one H200.", "r²SCAN+rVV10 and ωB97M-V on capped clusters or the free adsorbate, in a quadruple-zeta basis, in the DFT code (6 atoms): 4 s on 16 vCPUs (AMD EPYC).", "MP2 on capped clusters or the adsorbate, in triple- and quadruple-zeta bases, in the DFT code (43 atoms): 88 s on one H200.", "MP2 on capped clusters or the adsorbate, in triple- and quadruple-zeta bases, in the DFT code (6 atoms): 3 s on 16 vCPUs (AMD EPYC).", "the RPA on PBEsol's orbitals, for capped clusters or the adsorbate, in triple- and quadruple-zeta bases, in the DFT code (43 atoms): 98 s on one H100.", "the RPA on PBEsol's orbitals, for capped clusters or the adsorbate, in triple- and quadruple-zeta bases, in the DFT code (6 atoms): 5 s on 16 vCPUs (AMD EPYC).", "CCSD(T) on capped clusters or the free adsorbate, in a triple-zeta basis, in the DFT code (43 atoms): 44 s on one H200.", "CCSD(T) on capped clusters or the free adsorbate, in a triple-zeta basis, in the DFT code (6 atoms): 4 s on 16 vCPUs (AMD EPYC).", "the RPA on PBEsol's orbitals, in the DFT code, 2 runs (147 to 153 atoms): 77 to 83 s each on one H100.", "the RPA on PBEsol's orbitals, for the free adsorbate, in the DFT code (6 atoms): 19 s on one H100."]}